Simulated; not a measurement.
{"formula": "Y2O2IBr", "space_group": "P4mm", "property": "spin–orbit splittings at the band edges", "method": {"name": "r²SCAN with spin–orbit coupling", "program": "dft", "known_error": "In our tests on 11 semiconductors with no atom heavier than tellurium, r²SCAN's split-off energies were typically 5% under the measured ones (in Carrier and Wei, arXiv:cond-mat/0403409), while its gaps are usually too narrow, and its spin splittings have had only one test against measurement (Sakano et al., arXiv:1205.3005)."}, "notes": ["The bands, and so the gap, were made self-consistent with spin–orbit coupling, with no atom moved.", "Coordinates of k are in the reciprocal axes of the conventional cell.", "The remaining notes are on the crystal's structure and ground state.", "The gap in r²SCAN+rVV10 is typically 20 to 30% too narrow, by our tests.", "With spin–orbit coupling a gap in r²SCAN+rVV10 is usually too narrow, so it needn't be nearer the real one than the gap without."], "values": {"r²SCAN_gap_without_the_coupling_eV": 4.0, "r²SCAN_gap_with_the_coupling_eV": 3.85, "valence_top_at": "Γ", "conduction_bottom_at": "near k = (0.42, 0.42, 0)", "valence_spin_splitting_meV": 0, "valence_spin_splitting_coefficient_α_eV_Å": "under 0.05", "conduction_spin_splitting_meV": 40}, "structure": {"cell": {"a": 3.878, "c": 8.731}, "sites": [["Y", "1a", 0, 0, 0], ["Y", "1b", 0.5, 0.5, 0.2532], ["O", "2c", 0.5, 0, 0.1271], ["I", "1a", 0, 0, 0.471], ["Br", "1b", 0.5, 0.5, 0.8142]], "relaxed_in": "r²SCAN+rVV10", "starting_structure": "a calculated one from the Open Quantum Materials Database"}, "ground_state": {"method": "r²SCAN+rVV10", "program": "dft", "energy_above_hull_meV_per_atom": 5, "magnetic_order": "none"}, "notes_on_the_results": {"notes": ["Without the coupling, neither edge is a threefold level that lies clear of the other bands, so no split-off energy is given.", "Spins at the valence edge: the band's two branches lie within 1 meV of each other. Near Γ they have no splitting that is linear in k, or one with a coefficient under 0.05 eV Å.", "Spins at the conduction edge: the band's two branches lie 40 meV apart. The edge lies 0.191 Å⁻¹ from M, where time reversal makes them meet, and 49 meV lower than the band there. That is more than the splitting, so the edge has been moved by something else, and no linear coefficient describes it. Close to M the band's branches part by 2αk, with α of 0.14 eV Å across [0 0 1] and next to nothing along it, which doesn't count as the edge's."]}, "run_times": {"this_property": ["r²SCAN single point, 2 runs (6 atoms): 8 s (72 k-points) and 10 s (294 k-points) on 4 vCPUs (Intel Xeon).", "r²SCAN single point with band energies, 2 runs (6 atoms, 72 k-points): 12 s (bands at 21 k-points) and 15 s (bands at 65 k-points) on 4 vCPUs (Intel Xeon).", "r²SCAN+SOC single point with band energies (6 atoms, 72 k-points, with a search for the band edges over many further k-points): 18 s on 16 vCPUs (Intel Xeon).", "Together these used 7.8 vCPU-minutes."]}}